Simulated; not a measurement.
{"formula": "La2ZrS5", "space_group": "Pnma", "property": "the gap in a hybrid whose exact exchange follows the crystal's screening at every distance", "method": {"name": "a range-separated dielectric-dependent hybrid, starting from the crystal as relaxed in r²SCAN", "program": "dft", "run_in": "DD-RSH-CAM with spin–orbit coupling", "in_general": "DD-RSH-CAM (Chen et al., 2018, Phys. Rev. Materials 2, 073803) has full exact exchange at short range, and at long range a share 1/ε∞, by r²SCAN. Elements beyond Ni bring spin–orbit coupling, except beside some lanthanides. Zero-point motion is omitted. On 37 semiconductors without O or Cu, at measured cells, its mean error was 0.16 eV, and plain HSE06's 0.22. Many oxides' gaps are 0.5 to 1 eV too wide. The DFT code gives the permittivity, the screening and the levels. Our own scripts fit the range, and find the band edges, taking levels between the k-mesh's points from a like hybrid of shorter range.", "caveats": ["Where a band edge is made of d levels whose shell isn't full, DD-RSH-CAM's gap can be far too wide: by 1 to 3 eV in the monoxides from MnO to NiO (Liu et al., 2020, J. Phys.: Condens. Matter 32, 015502). In our tests it is 0.7 eV too wide in TiO₂, whose shell is empty, and in LiCoO₂, whose cobalt has no moment, it is 6.5 eV where HSE06 gives 4.2."]}, "notes": ["The DFT code calculated the crystal as relaxed in r²SCAN, with no atom moved, and made its orbitals self-consistent in the dielectric-dependent hybrid DD-RSH-CAM. Here its share of exact exchange falls from 100% at short range to 12.2% at long range, and the rest is PBE's. The share is half way down when two electrons are 0.36 Å apart.", "Where a band edge is made of d levels whose shell isn't full, DD-RSH-CAM's gap can be far too wide: by 1 to 3 eV in the monoxides from MnO to NiO (Liu et al., 2020, J. Phys.: Condens. Matter 32, 015502). In our tests it is 0.7 eV too wide in TiO₂, whose shell is empty, and in LiCoO₂, whose cobalt has no moment, it is 6.5 eV where HSE06 gives 4.2."], "structure": {"cell": {"a": 11.599, "b": 8.224, "c": 7.445}, "sites": [["La", "8d", 0.1724, 0.0013, 0.0529], ["Zr", "4c", 0.0093, 0.25, 0.5729], ["S", "4c", 0.0046, 0.25, 0.9417], ["S", "4c", 0.19, 0.25, 0.3576], ["S", "4c", 0.2932, 0.25, 0.8368], ["S", "8d", 0.0762, 0.5339, 0.6739]], "relaxed_in": "r²SCAN", "starting_structure": "a measured one from the Crystallography Open Database"}, "values": {"band_gap_by_DD-RSH-CAM_in_eV": 1.94, "excess_of_the_least_direct_gap_over_the_band_gap_by_DD-RSH-CAM_in_eV": 0, "electronic_permittivity_by_r²SCAN": 8.19, "inverse_range_of_the_screening_in_Å⁻¹": 1.33}, "notes_on_the_results": {"notes": ["The share at long range is the inverse of the electronic permittivity, which by perturbation theory in r²SCAN is 8.19, the mean of the principal values 7.97, 8.00 and 8.60.", "The inverse range, μ = 1.33 Å⁻¹, is fitted to the screening, as calculated at 1598 wavevectors in the random-phase approximation on r²SCAN's bands.", "Band gap in DD-RSH-CAM, with spin–orbit coupling: 1.94 eV, direct, at Γ. Without the coupling the band gap is 1.95 eV. The change that the coupling makes was found on a coarser k-mesh."]}, "run_times": {"this_calculation": ["r²SCAN DFPT permittivity and Born charges with their ground state (32 atoms, 36 k-points, further k-points of its own for the field's response): 2.7 min on 16 vCPUs (AMD EPYC).", "RPA@r²SCAN dielectric matrix at one q-point with its ground state (32 atoms, 2 k-points, 2,963 empty bands, 100 eV screening cutoff): 4.3 min on 16 vCPUs (AMD EPYC).", "DD-RSH-CAM single point, 2 runs (32 atoms): 60 s (8 k-points) and 2.0 min (18 k-points) on 32 vCPUs (AMD EPYC).", "DD-RSH-CAM's screened stand-in single point with band energies, 2 runs (32 atoms, bands at 1 k-point): 1.7 min (8 k-points) and 3.2 min (18 k-points) on 32 vCPUs (AMD EPYC).", "r²SCAN+SOC single point with band energies (32 atoms, 12 k-points, with a search for the band edges over many further k-points): 2.1 min on 16 vCPUs (Intel Xeon).", "DD-RSH-CAM+SOC single point (32 atoms, 8 k-points): 22 min on 32 vCPUs (AMD EPYC).", "Together these used 18 vCPU-hours."]}}